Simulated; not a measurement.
{"material": "GaN with Zn on 8.33% of the cation sites and Hf on 8.33% of the cation sites, as a (0001) film at 0% biaxial strain", "series": ["GaN with 4 X on cation sites and 4 Hf on cation sites, in a cell of 48 formula units, as a film at 0% strain: the element X changes", "GaN with 4 Zn on cation sites and 4 X on cation sites, in a cell of 48 formula units, as a film at 0% strain: the element X changes", "GaN with n Zn on cation sites and n Hf on cation sites, in a cell of 48 formula units, as a film at 0% strain: the number n changes", "GaN with 4 Zn on cation sites and 4 Hf on cation sites, in a cell of 48 formula units, as a film: the strain changes"], "method": "Plane-wave PAW DFT in our DFT code, with static nuclei, in a neutral periodic cell of 48 formula units, Ga40Zn4Hf4N48. Structures were searched with the learned potential PET-MAD, which also proposed the steps, and relaxed on r²SCAN+rVV10's forces at the k-point (¼, ¼, ¼). Values in r²SCAN, PBEsol and LDA are each relaxed again in that functional, on its own lattice, and HSE06's are single points on the r²SCAN+rVV10 structures. Energies, gaps and charges are taken on four k-points that include Γ, after a search for lower electronic states, which also tries spin in the main method, and in the others if the gap is narrow. A gap is between the last filled and the first empty level there, a defect's included. The smooth cutoff is centred at 570 eV, or 510 eV in HSE06. The film is a bulk cell with no surfaces, whose plane is held at this strain from the same composition's stress-free wurtzite phase (positive is tensile). Its height is free. The cations are in one fixed quasi-random arrangement. Coordinations are Hoppe's effective ones, with their weighted bond lengths. The layered structure is the wurtzite's own cell, relaxed with each column's mean buckling held at zero, so it needn't be a minimum. Two cells' levels are lined up by the mean electrostatic potential at their N atoms. There is no vibrational, surface or interface energy.", "known_errors": ["The checks against measurements give mean differences, for r²SCAN+rVV10 unless another method is named. Our marks were set beforehand. A value's is in brackets, and changes between compositions or stresses have to be within 50% of their size, with 80% going the right way.", "The lattice constant a, against AlScN and GaScN films: 0.8% off on 13 values (mark 1%); the changes are 31% off; 9 of 9 go the right way. This met our marks.", "The ratio c/a, against AlScN, AlBN, GaScN and ZnMgO films: 0.9% off on 20 values (mark 1.5%); the changes are 33% off; 12 of 12 go the right way. This met our marks.", "The HSE06 gap, against AlScN, AlBN, AlYN and ZnMgO films: 12% off on 13 values (mark 10%); the changes are 39% off; 7 of 8 go the right way. This missed our marks.", "The dopant's share past which rock salt is lower than wurtzite, against where it first appears in films: 33% off on 4 values (mark 25%). This missed our marks. It's 49% against 35 to 40% in AlScN, 37% against 58% in ZnMgO, and 19% against 30% in AlCrN.", "Other dopants weren't checked, nor the effects of vacancies or strain.", "VASP's r²SCAN+rVV10 differs by 1% on 7 energies (of 339 meV per formula unit on average).", "In undoped crystals, on 33 energies (of 350 meV per formula unit on average), the differences from the RPA are 3% for r²SCAN+rVV10, 5% for r²SCAN, 9% for PBEsol, 6% for LDA and 4% for HSE06.", "A doped cell's stress-free phases are searched twice, the second time harder. So a lower form may remain.", "Another quasi-random arrangement of the dopants changed 36 energies between phases by 5% on average, and 27 meV per formula unit at most."], "energy_over_the_wurtzite_phase_meV_per_formula_unit": {"layered hexagonal (held flat)": {"r²SCAN+rVV10": 451.1, "r²SCAN": 446.7, "PBEsol": 428.3, "LDA": 450.3, "HSE06": 455.0, "methods_agree_on_the_sign": "yes"}}, "lowest_of_these": {"r²SCAN+rVV10": "wurtzite", "r²SCAN": "wurtzite", "PBEsol": "wurtzite", "LDA": "wurtzite", "HSE06": "wurtzite"}, "changes": {"from": "GaN with Zn on 8.33% of the cation sites and Hf on 8.33% of the cation sites, stress-free", "the layered hexagonal (held flat) phase's energy over the wurtzite phase's, in meV per formula unit": {"r²SCAN+rVV10": 87.8, "r²SCAN": 76.8, "PBEsol": 83.8, "LDA": 92.3, "HSE06": 91.3, "methods_agree_on_the_sign": "yes"}, "the wurtzite phase's gap, in eV": {"r²SCAN+rVV10": 0.0, "r²SCAN": 0.0, "PBEsol": 0.0, "LDA": 0.0, "HSE06": 0.0, "methods_agree_on_the_sign": "too close to tell"}, "the wurtzite phase's last filled and first empty levels, in eV": {"HSE06": [0.0, 0.0]}}, "phases": {"wurtzite": {"search": "PET-MAD relaxed 17 starts, of which 17 kept this phase, and r²SCAN+rVV10 refined 1.", "r²SCAN+rVV10": {"a_A": 3.22, "c_A": 5.191, "c_over_a": 1.612, "mean_u": 0.3798, "least_and_most_buckling_of_a_column_A": [0.48, 0.67], "volume_per_cation_site_A3": 23.3, "by_element": {"Ga": {"coordination": 4.0, "bond_A": 1.948, "bader_charge_e": 1.66}, "Zn": {"coordination": 4.0, "bond_A": 2.033, "bader_charge_e": 1.12}, "Hf": {"coordination": 4.0, "bond_A": 2.039, "bader_charge_e": 2.33}, "N": {"coordination": 4.0, "bond_A": 1.961, "bader_charge_e": -1.67}}, "mean_stress_in_the_plane_GPa": 0.0}, "r²SCAN": {"a_A": 3.227, "c_A": 5.203}, "PBEsol": {"a_A": 3.224, "c_A": 5.2}, "LDA": {"a_A": 3.193, "c_A": 5.154}, "gap_eV": {"r²SCAN+rVV10": 2.03, "r²SCAN": 2.03, "PBEsol": 1.58, "LDA": 1.79, "HSE06": 2.91}}, "layered hexagonal (held flat)": {"r²SCAN+rVV10": {"a_A": 3.22, "c_A": 5.006, "c_over_a": 1.555, "mean_u": 0.5, "least_and_most_buckling_of_a_column_A": [0.0, 0.0], "volume_per_cation_site_A3": 22.48, "by_element": {"Ga": {"coordination": 3.1, "bond_A": 1.858, "bader_charge_e": 1.69}, "Zn": {"coordination": 3.0, "bond_A": 1.912, "bader_charge_e": 1.11}, "Hf": {"coordination": 4.0, "bond_A": 2.023, "bader_charge_e": 2.36}, "N": {"coordination": 3.1, "bond_A": 1.873, "bader_charge_e": -1.7}}, "mean_stress_in_the_plane_GPa": -17.7}, "r²SCAN": {"a_A": 3.227, "c_A": 5.057}, "PBEsol": {"a_A": 3.224, "c_A": 5.022}, "LDA": {"a_A": 3.193, "c_A": 4.967}, "gap_eV": {"r²SCAN+rVV10": 1.93, "r²SCAN": 1.89, "PBEsol": 1.46, "LDA": 1.7, "HSE06": 2.74}, "last_filled_and_first_empty_levels'_shifts_from_the_wurtzite_phase_eV": {"HSE06": [0.32, 0.15]}}}, "r²SCAN+rVV10_structure_of_the_wurtzite_phase": {"cell_A": [[9.66, 0.0, 0.0], [0.0, 11.154, 0.0], [0.0, 0.0, 10.382]], "fractional_positions": {"Ga": "0.9987 0.9994 0.9981; 0.1666 0.2470 0.9986; 0.0021 0.1622 0.2513; 0.1657 0.4090 0.2502; 0.0005 0.9990 0.5021; 0.1662 0.2438 0.5028; 0.0001 0.1656 0.7500; 0.1659 0.4138 0.7517; 0.0037 0.5018 0.9950; 0.1620 0.7545 0.9938; 0.0011 0.6715 0.2541; 0.1643 0.9239 0.2526; 0.9982 0.5007 0.5067; 0.1628 0.7580 0.5050; 0.0012 0.6681 0.7487; 0.1674 0.9188 0.7496; 0.3341 0.0000 0.9977; 0.5014 0.2479 0.9979; 0.3326 0.1660 0.2512; 0.4993 0.4048 0.2501; 0.5014 0.2423 0.5035; 0.3348 0.1642 0.7499; 0.3336 0.4947 0.9961; 0.4996 0.7554 0.9891; 0.5003 0.9285 0.2538; 0.5011 0.7589 0.5078; 0.4986 0.9193 0.7500; 0.8318 0.2448 0.9941; 0.6656 0.1602 0.2513; 0.6675 0.9988 0.5020; 0.8335 0.2453 0.5051; 0.6646 0.1656 0.7508; 0.8331 0.4161 0.7526; 0.6624 0.4985 0.9895; 0.8368 0.7536 0.9936; 0.8349 0.9231 0.2518; 0.6704 0.4984 0.5098; 0.8361 0.7529 0.5057; 0.6670 0.6681 0.7493; 0.8338 0.9183 0.7513", "Zn": "0.3326 0.0017 0.5025; 0.5001 0.4124 0.7516; 0.3321 0.6690 0.7563; 0.6668 0.9999 0.9988", "Hf": "0.3285 0.6700 0.2327; 0.3343 0.4992 0.5009; 0.8362 0.4128 0.2452; 0.6684 0.6723 0.2479", "N": "0.9995 0.0016 0.1874; 0.1641 0.2474 0.1879; 0.9988 0.1655 0.4392; 0.1577 0.4130 0.4384; 0.9994 0.0015 0.6890; 0.1658 0.2485 0.6902; 0.0002 0.1661 0.9384; 0.1659 0.4142 0.9407; 0.0088 0.5054 0.1871; 0.1546 0.7592 0.1858; 0.9994 0.6651 0.4409; 0.1599 0.9164 0.4364; 0.9998 0.4994 0.6927; 0.1611 0.7540 0.6895; 0.0003 0.6658 0.9377; 0.1656 0.9186 0.9394; 0.3317 0.0015 0.1884; 0.5019 0.2441 0.1886; 0.3328 0.1748 0.4356; 0.5115 0.4123 0.4382; 0.3319 0.9998 0.6951; 0.4999 0.2425 0.6872; 0.3329 0.1673 0.9403; 0.4983 0.4151 0.9468; 0.3332 0.4887 0.1951; 0.5013 0.7625 0.1841; 0.3331 0.6753 0.4333; 0.5061 0.9162 0.4380; 0.3258 0.4980 0.6907; 0.5047 0.7524 0.6914; 0.3307 0.6648 0.9625; 0.4944 0.9163 0.9363; 0.6685 0.9989 0.1942; 0.8342 0.2408 0.1863; 0.6696 0.1655 0.4394; 0.8348 0.4151 0.4421; 0.6686 0.9997 0.6892; 0.8339 0.2506 0.6913; 0.6662 0.1719 0.9362; 0.8349 0.4170 0.9453; 0.6598 0.4979 0.1857; 0.8417 0.7553 0.1861; 0.6678 0.6657 0.4440; 0.8346 0.9157 0.4400; 0.6731 0.5028 0.6929; 0.8344 0.7507 0.6912; 0.6675 0.6673 0.9426; 0.8395 0.9147 0.9365"}}, "run_times": ["one phase's search with PET-MAD, and its r²SCAN+rVV10 relaxations in our DFT code, 2 runs (96 atoms): 149 to 224 s each on 4 vCPUs (AMD EPYC).", "one phase's r²SCAN+rVV10 relaxations in our DFT code as a clamped film, with starts and steps from PET-MAD (96 atoms): 138 s on 8 vCPUs (Intel Xeon).", "one route's r²SCAN+rVV10 relaxations and elastic bands in our DFT code, with starts and steps from PET-MAD (96 atoms): 989 s on 8 vCPUs (AMD EPYC 9755).", "r²SCAN+rVV10 single points in our DFT code, with a search for lower electronic states and Bader charges (96 atoms): 692 s on 8 vCPUs (AMD EPYC 9755).", "the phases, bands and saddle relaxed again in r²SCAN, in our DFT code, with steps from PET-MAD (96 atoms): 706 s on 8 vCPUs (AMD EPYC 9755).", "r²SCAN single points in our DFT code, with a search for lower electronic states (96 atoms): 277 s on 8 vCPUs (AMD EPYC 9755).", "the phases, bands and saddle relaxed again in PBEsol, in our DFT code, with steps from PET-MAD (96 atoms): 468 s on 8 vCPUs (AMD EPYC 9755).", "PBEsol single points in our DFT code, with a search for lower electronic states (96 atoms): 68 s on 8 vCPUs (AMD EPYC 9755).", "the phases, bands and saddle relaxed again in LDA, in our DFT code, with steps from PET-MAD (96 atoms): 585 s on 8 vCPUs (AMD EPYC 9755).", "LDA single points in our DFT code, with a search for lower electronic states (96 atoms): 80 s on 8 vCPUs (AMD EPYC 9755).", "HSE06 single points in our DFT code, with a search for lower electronic states (96 atoms): 34 s on one H100."]}